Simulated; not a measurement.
{"formula": "Ba3CdRuO6", "space_group": "R-3c", "property": "band gap", "method": {"name": "HSE06, without phonons or spin–orbit coupling", "program": "dft", "known_error": "In our one test on a magnet of a 4d or 5d metal HSE06's gap was about 2 eV wider than the measured one, and in 44 magnetic insulators of 3d metals it missed by 0.7 eV on average."}, "notes": ["The least direct gap is taken within one spin.", "HSE06's band edges were sought on its k-mesh, at points where the ground state's bands lie at or near their edges, and where its own levels pointed to a narrower gap. So a place that symmetry doesn't fix is usually taken from those bands, and is only rough.", "Coordinates of k are in the reciprocal axes of the conventional cell.", "The remaining notes are on the crystal's structure and ground state.", "r²SCAN can choose the wrong magnetic order, or give one to a crystal that really has none."], "caution": "Some of these results are doubtful; see the notes after them.", "values": {"band_gap_eV": 1.77, "gap_type": "indirect, but nearly direct", "valence_top_at": "near k = (0.23, 0.77, 0.18)", "conduction_bottom_at": "Γ", "least_direct_gap_eV": 1.79, "least_direct_gap_at": "zone-boundary point k = (0.5, 0.5, 0)"}, "structure": {"cell": {"a": 10.176, "c": 11.871}, "sites": [["Ba", "18e", 0.3604, 0, 0.25], ["Cd", "6a", 0, 0, 0.25], ["Ru", "6b", 0, 0, 0], ["O", "36f", 0.0168, 0.1663, 0.3958]], "relaxed_in": "r²SCAN", "starting_structure": "a guess, made by putting other elements into another crystal's structure, and relaxing or resizing it with learned potentials"}, "ground_state": {"method": "r²SCAN", "program": "dft", "energy_above_hull_meV_per_atom": 0, "band_gap_eV": 0.34, "magnetic_order": "ferromagnetic", "kind_of_order_is_decided_in_this_method": false}, "notes_on_the_results": {"notes": ["Both edges belong to the minority spin.", "HSE06 can hold up moments and open a false gap in a compound of a 4d or 5d metal that is really a metal, as many ruthenates and molybdates are.", "The remaining notes are on the crystal's structure and ground state.", "The magnetic order is undecided, since the lowest states are too close to rank with confidence.", "A distortion to a lower symmetry strains the crystal by up to 1.4% and shifts atoms by up to 0.07 Å, which is averaged out in the structure that is given.", "The ground state leaves out spin–orbit coupling, which is strong on Ru, and can change or remove the moments, and with them the order and any gap."]}, "run_times": {"this_property": ["HSE06 single point with band energies (22 atoms, 3×3×3 k-mesh, bands at 8 k-points, spin-polarised): 2.0 min on 16 vCPUs (Intel Xeon)."]}}